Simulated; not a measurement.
{"formula": "MoNi6Ga", "space_group": "P4/mmm", "property": "relaxed structure and formation energy", "method": {"name": "r²SCAN", "program": "dft", "known_error": "On alloys and other crystals with few anions or none in our tests, it missed measured formation enthalpies by 0.05 eV per atom and volumes by 1.5% on average. Its competing phases and elements may have used any of our builds. Put on one zero, their energies agreed within 0.13 meV per atom in nine of ten, but about one magnetic run in fifty ended in another state."}, "notes": ["A learned potential took the relaxation's first steps, and DFT finished it. No distortion of lower symmetry was looked for, except any that an order of spins or orbitals brings, so the crystal may be unstable against one.", "The hull is built from a list of measured and predicted phases of these elements, in the same method. Most of those were relaxed by a learned potential and then loosely by DFT, which in a few left the potential's cell as it was.", "In our tests the cohesive energies of 22 transition metals missed by 0.4 eV per atom on average, and a compound carries its elements' errors in proportion.", "The states at the Fermi level are averaged over about 0.1 eV.", "A label such as Ni1 counts that element's sites, in the structure's order.", "The formation energy is relative to bcc Mo, ferromagnetic fcc Ni and α-Ga.", "Our list of phases has no other structure of this formula, so none was compared."], "values": {"formation_energy_eV_per_atom": -0.15, "energy_above_hull_meV_per_atom": 21, "cohesive_energy_eV_per_atom": 4.7, "band_gap_eV": 0.0, "states_at_fermi_level_per_eV_per_atom": 0.81, "unenhanced_sommerfeld_coefficient_mJ_per_K2_per_mol_of_atoms": 1.91, "density_g_per_cm3": 9.5, "volume_Å3_per_atom": 11.31, "magnetic_order": "none", "dimensions_of_bonding": 3, "is_polar": false, "nearest_neighbours_Å": {"Mo–Ni": 2.52, "Ni–Ga": 2.52, "Ni–Ni": 2.52}, "neighbours": {"Mo": "12 Ni at 2.52 Å [cuboctahedron]", "Ni1": "8 Ni at 2.52 Å and 4 Mo at 2.52 Å [cuboctahedron]", "Ni2": "4 Ga at 2.52 Å and 8 Ni at 2.52 Å [cuboctahedron]", "Ni3": "2 Mo at 2.52 Å, 8 Ni at 2.52 Å and 2 Ga at 2.52 Å [cuboctahedron]", "Ga": "12 Ni at 2.52 Å [cuboctahedron]"}, "shortest_distances_of_other_pairs_Å": {"Mo–Ga": 3.56, "Mo–Mo": 3.56, "Ga–Ga": 3.56}, "lowest_mixture_of_other_formulas": [{"formula": "MoNi9Ga2", "space_group": "P4/mmm", "share_of_atoms": 0.75, "formation_energy_eV_per_atom": -0.209, "structure_is_from": "Alexandria"}, {"formula": "MoNi3", "space_group": "Pmmn", "share_of_atoms": 0.25, "formation_energy_eV_per_atom": -0.054, "structure_is_from": "the Materials Project"}], "energy_above_that_mixture_meV_per_atom": 21}, "structure": {"cell": {"a": 3.563, "c": 7.125}, "sites": [["Mo", "1a", 0, 0, 0], ["Ni", "1c", 0.5, 0.5, 0], ["Ni", "1d", 0.5, 0.5, 0.5], ["Ni", "4i", 0, 0.5, 0.2493], ["Ga", "1b", 0, 0, 0.5]], "relaxed_in": "r²SCAN", "before_relaxation": {"source": "a calculated one from the Alexandria database", "space_group": "P4/mmm", "cell": {"a": 3.613, "c": 7.185}, "sites": [["Mo", "1a", 0, 0, 0], ["Ni", "1c", 0.5, 0.5, 0], ["Ni", "1d", 0.5, 0.5, 0.5], ["Ni", "4i", 0, 0.5, 0.2487], ["Ga", "1b", 0, 0, 0.5]]}}, "notes_on_the_results": {"notes": ["No lower state came from starting with parallel or opposed spins."]}, "run_times": {"relaxation_and_ground_state": ["The learned potential PET-OMat, first guess at the structure, which DFT may not use (8 atoms): 11 s on 4 vCPUs (Intel Xeon).", "r²SCAN single point, 12 runs: from 7 s (8 atoms, 384 k-points, light settings) to 25 s (16 atoms, 196 k-points, spin-polarised, light settings) on 4 vCPUs (AMD EPYC), summing to 2.8 min.", "r²SCAN single point (16 atoms, 250 k-points, spin-polarised, light settings): 12 s on 16 vCPUs (AMD EPYC).", "r²SCAN relaxation (8 atoms, 432 k-points, 7 steps): 19 s on 4 vCPUs (AMD EPYC).", "r²SCAN single point with band energies (8 atoms, 486 k-points, bands at 234 k-points): 20 s on 4 vCPUs (AMD EPYC).", "Together these used 18 vCPU-minutes."]}}